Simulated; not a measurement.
{"formula": "Na2PmSmS4", "space_group": "P2/m", "property": "refractive index and optical absorption", "method": {"name": "r²SCAN by independent particles, moved to HSE06's gap, without excitons, local fields, phonons or spin–orbit coupling", "program": "our DFT code", "known_error": "We have no test with 4f electrons held in the core, and in our tests on 54 other crystals with direct gaps over 1.2 eV, it missed the refractive index measured below the gap by 3% on average."}, "notes": ["The 4f electrons of Pm and Sm are held in the core, so every transition from or to them is missing, and the real crystal can absorb light below these onsets.", "The onsets share the error of HSE06's gap. In our tests on six semiconductors with 4f electrons in the core, HSE06's gap was narrower than the measured one, mostly an edge of absorption, by 0.35 eV on average and by up to 0.6.", "The remaining notes are on the crystal's structure and ground state.", "Pm and Sm are calculated as trivalent, with their 4f electrons held in the core, so those moments and levels are left out. Their PAW files are pslibrary's, regenerated with an added f projector that was set by agreement with VASP.", "Sm's empty 4f level may really lie below the conduction band, and narrow the gap.", "The gap in r²SCAN is usually too narrow, unless a real 4f level lies inside it."], "values": {"refractive_index_at_long_wavelengths": 2.24, "electronic_permittivity": 5.01, "refractive_index_at_589_nm": 2.36, "refractive_index_at_589_nm_by_polarisation": {"perpendicular to the ab plane": 2.25, "along b": 2.41, "along a": 2.41}, "birefringence_at_long_wavelengths": 0.123, "birefringence_at_589_nm": 0.153, "abbe_number": 14, "onset_of_direct_absorption_at_1_per_μm_eV": 3.72, "onset_above_band_gap_eV": 0.63, "onset_of_direct_absorption_at_10_per_μm_eV": 3.79, "direct_absorption_at_589_nm_per_μm": 0, "efficiency_of_an_ideal_solar_cell_0.5_μm_thick_by_direct_absorption_percent": 0.4}, "structure": {"cell": {"a": 7.062, "b": 4.078, "c": 7.043, "beta": 109.53}, "sites": [["Na", "1a", 0, 0, 0], ["Na", "1e", 0.5, 0.5, 0], ["Pm", "1f", 0, 0.5, 0.5], ["Sm", "1g", 0.5, 0, 0.5], ["S", "2m", 0.2461, 0, 0.7337], ["S", "2n", 0.2571, 0.5, 0.267]], "relaxed_in": "r²SCAN", "starting_structure": "a calculated one from the Alexandria database"}, "ground_state": {"method": "r²SCAN", "program": "our DFT code", "energy_above_hull_meV_per_atom": 0, "magnetic_order_without_4f_moments": "none"}, "notes_on_the_results": {"notes": ["Every transition is moved up by 0.54 eV, which makes the least direct gap 3.10 eV, as in HSE06. That is also its band gap.", "The transition across r²SCAN's least direct gap, at Γ, is forbidden or nearly so: its Kane energy 2|p|²/m is under 0.01 eV. The first transition at that point whose mean Kane energy is 1 eV or more lies 0.66 eV higher.", "Direct absorption that is under 1 per μm, but can still matter in a thick piece, begins at the least direct gap of 3.10 eV.", "The polarisations' onsets lie close together: their spread, from where one reaches 1 per μm to where all do, is 0.01 eV.", "Up to 10 eV, the mean ε₂, smoothed by 0.1 eV, has peaks of 8.3 at 4.4 eV, 10 at 7.0 eV and 8.9 at 7.5 eV.", "Sunlight (AM1.5G) offers 1.4 mA/cm² above the band gap of 3.10 eV, of which a film 500 nm thick on a mirror, with no reflection at its front, absorbs 0.2. With only the radiative loss of a perfect absorber with that gap, a film's efficiency would be 0.4%."]}, "run_times": {"this_property": ["Our DFT code, HSE06 single point with band energies (8 atoms, 54 k-points, bands at 5 k-points): 2.4 min on 16 vCPUs (Intel Xeon).", "Our DFT code, r²SCAN single point with independent-particle optics (8 atoms, 96 k-points, 24-point k-mesh for the optics, 78 bands, k·p interpolation between the k-points): 92 s on 4 vCPUs (Intel Xeon).", "Our DFT code, r²SCAN single point with independent-particle optics (8 atoms, 96 k-points, 1 k-point for the optics, 27 empty bands): 19 s on 4 vCPUs (Intel Xeon).", "Together these used 46 vCPU-minutes."]}}